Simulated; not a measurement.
{"formula": "Ti3PtN", "space_group": "Cmcm", "property": "optical response and colour of a metal", "method": {"name": "r²SCAN", "program": "dft", "known_error": "In our tests on 21 metals, its reflectance near 633 nm missed the measured one by 4 percentage points in the median, but by 19 to 28 in copper, TiN and AuAl₂, and in an earlier test by 38 in VN."}, "notes": ["The spectrum is that of independent particles, without local fields or spin–orbit coupling. The free electrons' damping isn't calculated, but taken as 0.1 eV. The transitions between bands are smeared by 0.1 eV, and their lifetimes, which would smooth peaks and dips, are left out.", "A reflectance is a flat surface's at normal incidence, and the colour is that of its mirror reflection in daylight. They and ε are means over polarisations. The film is free-standing and has that mean ε, and the sunlight is AM1.5G. The sphere is far smaller than the wavelength, and a value for a range is a mean over photon energy.", "The lowest plasmon is taken as the first energy at which ε₁ rises through zero with an ε₂ under 2, or under 5 if that zero is sharp. The strongest peak of energy loss can lie far higher. Over 8 eV ε₁ often grazes zero, so the plasmon can be many eV wide, and another zero could have counted. Its energy hasn't been tested against measurement."], "values": {"unscreened_plasma_energy_of_free_electrons_eV": 3.25, "least_unscreened_plasma_energy_over_polarisations_eV": 2.34, "polarisation_of_plasmon_and_onset": "along a", "lowest_plasmon_eV": 14.2, "interband_onset_eV": null, "reflectance_percent": {"450 nm": 47, "550 nm": 55, "633 nm": 56, "650 nm": 56}, "permittivity_at_633_nm": {"ε1": 0.18, "ε2": 22}, "interband_ε2": {"0.5 eV": 71, "0.75 eV": 50, "1 eV": 37, "1.25 eV": 30, "1.5 eV": 28, "2 eV": 22, "3 eV": 13, "5 eV": 10}, "colour_CIELAB": {"L*": 79, "a*": -1, "b*": 8, "C*": 8}, "sunlight_absorbed_by_an_opaque_piece_percent": 42, "daylight_through_a_10_nm_film_percent": 23, "width_of_hyperbolic_range_eV": 0.0, "absorption_of_a_small_sphere_in_water_um2_per_um3": {"400 to 700 nm": 16, "700 to 1350 nm": 4.6}, "mean_interband_ε2_from_800_to_2500_nm": 41}, "structure": {"cell": {"a": 3.05, "b": 10.85, "c": 8.263}, "sites": [["Ti", "4c", 0, 0.0445, 0.25], ["Ti", "8f", 0, 0.375, 0.0503], ["Pt", "4c", 0, 0.747, 0.25], ["N", "4a", 0, 0, 0]], "relaxed_in": "r²SCAN", "starting_structure": "a calculated one from the Alexandria database"}, "ground_state": {"method": "r²SCAN", "program": "dft", "energy_above_hull_meV_per_atom": 39, "magnetic_order": "none"}, "notes_on_the_results": {"notes": ["The free electrons' plasma energy is 3.25 eV (3.9 along a, 2.3 along b and 3.3 along c). The plasmon is given for light polarised along a, where the crystal conducts best. That polarisation's ε₁ first rises through zero at 3.23 eV, but with an ε₂ of 13 that is too damped to count as a plasmon. The lowest zero that is sharp, or has little loss, is the plasmon at 14.20 eV.", "For light polarised along a, the ε₂ of the transitions between bands is already over 1 at 0.3 eV, the lowest energy that is looked at, so no onset is given. A clear window, in which it stays under 1 just above the plasmon, is looked for only where the plasmon lies under 5 eV.", "At 633 nm, by axis, ε is −3.2 + 19i along a, 6.4 + 25i along b and −2.7 + 22i along c. Depending on the polarisation, it reflects 57% along a, 54% along b and 58% along c, a contrast of 3 points by the unrounded values.", "The absorption of a small sphere of it in water has no strong, clear peak between 0.5 and 5 eV, but rises to 50 μm² per μm³ by 5 eV. The sphere's plasmon needs ε₁ near −3.5 and a small ε₂.", "From 0.31 eV to 2.16 eV, ε₁ is negative for one polarisation and positive for another, and that is the widest of several such stretches. But to count as hyperbolic it has to be larger in size than ε₂ in both, and no such range is 0.05 eV wide. Within that stretch it comes nearest at 0.82 eV, where ε is −41 + 63i along a, 29 + 44i along b and −0.14 + 40i along c.", "The remaining notes are on the crystal's structure and ground state.", "The crystal lies 39 meV per atom above another structure of this formula, one from Alexandria in space group R-3c."]}, "run_times": {"this_property": ["r²SCAN single point with independent-particle optics (10 atoms, 432 k-points, 216-point k-mesh for the optics, 145 bands, k·p interpolation between the k-points): 4.4 min on 4 vCPUs (Intel Xeon)."]}}